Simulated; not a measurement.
{"formula": "Hf3Ru2Ag", "space_group": "P4/mmm", "property": "Bader charges", "method": {"name": "r²SCAN, with Bader's analysis of the density", "program": "our DFT code", "known_error": "In our tests on over 100 crystals, our DFT code's and VASP's mean charges of an element differed by 0.01 e in the median, and by about 0.3 e at most, in perchlorates, where our DFT code's match a calculation with all the electrons."}, "notes": ["Sites are numbered by element in the order of the structure's list, and are given only where an element's atoms differ by 0.05 e or more.", "A Bader charge is not an oxidation state: in a salt it's usually smaller, and in an alloy it also counts how the atoms share the space.", "Our own script averages the atoms' charges, and gives any maximum of the density on a bond between two like atoms of a non-metal or metalloid to those atoms.", "Electrons between the atoms, as in an electride, count as an atom's unless the density has a maximum there.", "The values leave out spin–orbit coupling."], "structure": {"cell": {"a": 3.217, "c": 10.321}, "sites": [["Hf", "1a", 0, 0, 0], ["Hf", "2g", 0, 0, 0.3148], ["Ru", "2h", 0.5, 0.5, 0.1598], ["Ag", "1d", 0.5, 0.5, 0.5]], "relaxed_in": "r²SCAN", "starting_structure": "a calculated one from the Alexandria database"}, "values": {"mean_charges_e": {"Hf": 1.52, "Ru": -1.69, "Ag": -1.17}, "charges_of_unlike_sites_e": {"Hf1": 1.55, "Hf2": 1.5}, "mean_basin_volumes_Å3": {"Hf": 13.8, "Ru": 21.5, "Ag": 22.3}}, "ground_state": {"method": "r²SCAN", "program": "our DFT code", "energy_above_hull_meV_per_atom": 78, "magnetic_order": "none"}, "run_times": {"this_property": ["Our DFT code, r²SCAN single point with Bader charges (6 atoms, 864 k-points): 19 s on 4 vCPUs (AMD EPYC)."]}}